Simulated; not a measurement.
{"formula": "Rh2Ga3", "space_group": "P-3m1", "property": "electric field gradients and quadrupole couplings", "method": {"name": "r²SCAN", "program": "dft", "known_error": "In our tests on 74 crystals, 83 quadrupole couplings of various elements lay typically 10% from the measured ones, and within 25% four times in five, though small ones can be far off."}, "notes": ["The gradients are for atoms at rest. Vzz is the tensor's principal value of largest size. A coupling is the size of eQVzz/h, for the isotope's tabulated quadrupole moment Q (Stone, IAEA, INDC(NDS)-0833, 2021). A site's number counts its element's sites in the structure's order."], "caution": "Some of these results are doubtful; see the notes after them.", "values": {"sites": {"Rh": {"Vzz_1e21_V_per_m2": -1.83, "asymmetry": 0.0}, "Ga1": {"Vzz_1e21_V_per_m2": 10.6, "asymmetry": 0.0, "Vzz_axis": "along c", "isotope": "69Ga", "quadrupole_coupling_size_MHz": 44.0, "highest_NQR_line_MHz": 22.0}, "Ga2": {"Vzz_1e21_V_per_m2": -7.75, "asymmetry": 0.0, "Vzz_axis": "along c (towards a neighbouring Rh)", "isotope": "69Ga", "quadrupole_coupling_size_MHz": 32.1, "highest_NQR_line_MHz": 16.0}}}, "structure": {"cell": {"a": 4.163, "c": 5.137}, "sites": [["Rh", "2d", "1/3", "2/3", 0.1535], ["Ga", "1a", 0, 0, 0], ["Ga", "2d", "1/3", "2/3", 0.6396]], "relaxed_in": "r²SCAN", "starting_structure": "a calculated one from the Alexandria database"}, "ground_state": {"method": "r²SCAN", "program": "dft", "energy_above_hull_meV_per_atom": 73, "magnetic_order": "none"}, "notes_on_the_results": {"notes": ["By Löwdin's projections, Ga1's p orbital along the axis of Vzz holds 0.55 electrons, and the two across it 0.75 each on average; Ga2's p orbital along the axis of Vzz holds 0.79 electrons, and the two across it 0.64 each on average. These counts move charge from anions to cations, so they compare only between sites with like neighbours, and to about 0.03 electron. In our tests an imbalance of under 0.2 electron followed the gradient poorly.", "At Rh, a coarser mesh of k-points may change the gradient by up to a quarter, or by 0.04 × 10²¹ V/m² where it is small."]}, "run_times": {"this_property": ["r²SCAN single point with electric field gradients (5 atoms, 6,174 k-points): 13 s on 16 vCPUs (AMD EPYC).", "r²SCAN single point with electric field gradients (5 atoms, 2,250 k-points): 15 s on 4 vCPUs (AMD EPYC).", "r²SCAN single point (5 atoms, 1,152 k-points): 12 s on 4 vCPUs (AMD EPYC).", "Together these used 5.3 vCPU-minutes."]}}